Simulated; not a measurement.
{"formula": "InAl2P3", "space_group": "Cc", "property": "point defect", "of": {"defect": "In on Al's site", "site": ["Al", "4a", 0.0007, 0.2535, 0.5006]}, "method": {"name": "DD-RSH-CAM supercell at one k-point, with the atoms held where r²SCAN left them after a search in PBEsol, and corrected for its size", "program": "VASP 6.6.1, with our DFT code for the band gap and the permittivities, and pydefect 0.10.1 for the correction", "known_error": "This sort of defect wasn't checked systematically, but donors' levels deeper than 0.1 eV were 0.4 eV from measured ones on average, and anion vacancies' 0.2 eV."}, "notes": ["An electron that might trap itself beside it wasn't sought. Only the nearest neighbours are listed, so longer bonds may be left out.", "The remaining notes are on the crystal's structure and ground state.", "The gap in r²SCAN is typically 20 to 30% too narrow, by our tests."], "structure": {"cell": {"a": 6.87, "b": 11.917, "c": 6.865, "beta": 109.34}, "sites": [["In", "4a", 0, 0.0863, 0], ["Al", "4a", 0.0002, 0.4172, 1], ["Al", "4a", 0.0007, 0.2535, 0.5006], ["P", "4a", 0.1067, 0.4179, 0.3672], ["P", "4a", 0.1331, 0.2609, 0.869], ["P", "4a", 0.137, 0.093, 0.3906]], "relaxed_in": "r²SCAN", "starting_structure": "a calculated one from the Alexandria database"}, "values": {"host_band_gap_eV": 2.46, "stable_charges": [0], "transition_levels": []}, "ground_state": {"method": "r²SCAN", "program": "our DFT code", "energy_above_hull_meV_per_atom": 3, "magnetic_order": "none"}, "notes_on_the_results": {"notes": ["Charges from +2 to −2 were calculated, in a supercell of 48 atoms whose images lie 10.5 Å apart. There, at one mean-value k-point, away from Γ, VASP relaxed 15 defect structures with PBEsol, and then, with r²SCAN, the best at each charge that the defect held. A relaxation stops, often at its first step in the second functional, once it is predicted to gain under 4 meV more in the first or 8 meV in the second, and that gain is counted. One that runs out of steps may have up to 50 meV left. The size correction (after Kumagai and Oba) uses a static permittivity of 10.4 to 10.5 by axis. Of two sites it is on the one that is lowest at a charge of 0, by 0.03 eV in PBEsol. Its other charges were started only there, and on another site its levels may differ.", "VASP then ran DD-RSH-CAM on one of the defect's structures and on the perfect cell, with the atoms held. Those are the states that were stable in r²SCAN or might become so, and the hybrid hasn't tested any other charge. The valence-band top is the perfect cell's highest level, moved by r²SCAN's step from its k-point to the true top, and the gap of 2.5 eV is DD-RSH-CAM's by our DFT code. DD-RSH-CAM's share of exact exchange falls from 100% at short range to 12% at long range, which is the inverse of the crystal's electronic permittivity, and is half way between at 0.4 Å.", "The defect is neutral at every Fermi level, with no level found in the gap. No positive state was found to be stable in the gap. No negative state was found to be stable in the gap.", "Counting from the valence-band top, the study from r²SCAN's energies, in HSE06's gap of 2.3 eV, has no level in the gap.", "At a charge of 0, it has 4 P at 2.52 to 2.55 Å, where Al had 4 P at 2.36 to 2.39 Å."]}, "run_times": {"this_property": ["Our DFT code, r²SCAN DFPT permittivity and Born charges with their ground state (12 atoms, 4×4×4 k-mesh, 6×6×6 k-mesh for the density and further k-points of its own for the field's response): 79 s on 16 vCPUs (AMD EPYC).", "Our DFT code, RPA@r²SCAN dielectric matrix at one q-point with its ground state (12 atoms, 3 k-points, 1,106 empty bands, 150 eV screening cutoff): 45 s on 16 vCPUs (AMD EPYC).", "Our DFT code, DD-RSH-CAM single point (12 atoms, 36 k-points): 57 s on 16 vCPUs (Intel Xeon 6975P-C).", "Our DFT code, r²SCAN single point (12 atoms, 36 k-points): 9 s on 4 vCPUs (Intel Xeon 6975P-C).", "Our DFT code, HSE06 single point (12 atoms, 36 k-points): 42 s on 16 vCPUs (AMD EPYC).", "Our DFT code, r²SCAN single point with band energies (12 atoms, 80 k-points, bands at 4 k-points): 13 s on 4 vCPUs (Intel Xeon Platinum 8375C).", "Our DFT code, r²SCAN DFPT Γ-point phonons, permittivity and Born charges with their ground state (12 atoms, 4×4×4 k-mesh, 6×6×6 k-mesh for the density and further k-points of its own for the field's response): 7 s on one H100 GPU.", "pydefect, finite-size charge corrections, 13 runs: 2 s each on 4 vCPUs, summing to 26 s.", "Its runs, timed or not, include those on the perfect crystal, and the semilocal search for the defect's structures."]}}